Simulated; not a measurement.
{"formula": "CaMg2CrN4", "space_group": "Pmn2_1", "property": "dielectric response", "method": {"name": "r²SCAN perturbation theory, at 0 K", "program": "dft", "known_error": "In our tests against measurements, in r²SCAN, electronic permittivities over 5, in transition metals' compounds, were typically 16% too high (12 crystals), and static ones under 20 in those compounds were 13% off (10, mostly measured at room temperature)."}, "notes": ["The indices and the reflectance, at normal incidence, hold well below the gap and above the vibrations, and the polarisability is by Clausius and Mossotti's relation. A single permittivity is a mean over directions, and the single index and the reflectance follow from the mean electronic permittivity. The principal indices are listed lowest first, and the birefringence is their spread.", "Tensors have x along a and y in the plane of a and b, and a Born tensor is that of the atom at its site's listed position, with a row for each direction of the field. An element's sites are numbered in the structure's order.", "The listed frequencies are harmonic, at Γ and transverse, with each degenerate set given once. Stability away from Γ wasn't calculated.", "The static permittivity is for a cell that keeps its shape, so it leaves out any part from a piezoelectric strain.", "The remaining notes are on the crystal's structure and ground state.", "The gap in r²SCAN is typically 20 to 30% too narrow, by our tests."], "caution": "Some of these results are doubtful; see the notes after them.", "values": {"static_permittivity": 11.6, "electronic_permittivity": 5.43, "ionic_permittivity": 6.14, "refractive_index": 2.33, "principal_refractive_indices": [2.297, 2.339, 2.356], "birefringence": 0.059, "reflectance_below_the_gap": 0.16, "electronic_polarisability_Å3_per_formula_unit": 14.9, "static_permittivity_tensor": [[11.3, 0, 0], [0, 10.5, 0], [0, 0, 13.0]], "electronic_permittivity_tensor": [[5.55, 0, 0], [0, 5.28, 0], [0, 0, 5.47]], "born_charges_e": [{"site": "Ca", "mean": 2.4, "tensor": [[2.85, 0, 0], [0, 1.97, -0.1], [0, -0.47, 2.38]]}, {"site": "Mg", "mean": 2.18, "tensor": [[1.95, -0.41, -0.38], [0.36, 2.4, 0.13], [0.52, -0.25, 2.19]]}, {"site": "Cr", "mean": 3.03, "tensor": [[3.33, 0, 0], [0, 2.6, -0.24], [0, -0.31, 3.15]]}, {"site": "N1", "mean": -2.37, "tensor": [[-1.41, 0, 0], [0, -3.93, -0.48], [0, -0.38, -1.76]]}, {"site": "N2", "mean": -2.34, "tensor": [[-1.18, 0, 0], [0, -1.38, -0.28], [0, -0.16, -4.46]]}, {"site": "N3", "mean": -2.54, "tensor": [[-3.74, 1.26, -1.02], [0.8, -2.04, 0.41], [-1.14, 0.52, -1.85]]}], "infrared_active_frequencies_cm-1": [154, 171, 204, 209, 209, 226, 246, 267, 285, 305, 317, 324, 339, 355, 365, 384, 390, 396, 418, 454, 465, 475, 492, 515, 527, 546, 546, 587, 693, 740, 742, 754, 793, 884, 891], "permittivity_that_each_adds": [0.02, 0.02, 0.45, 0.05, 0.05, 0.35, 0.01, 0.0, 0.41, 0.2, 0.04, 1.04, 0.72, 0.09, 0.31, 0.14, 0.11, 0.0, 0.03, 0.02, 0.0, 0.01, 0.03, 0.09, 0.01, 0.04, 0.19, 0.03, 0.0, 0.59, 0.36, 0.69, 0.01, 0.0, 0.02], "other_optical_frequencies_cm-1": [129, 161, 247, 286, 317, 385, 459, 541, 580, 827], "highest_polar_longitudinal_frequency_cm-1": 907}, "structure": {"cell": {"a": 7.018, "b": 5.681, "c": 5.235}, "sites": [["Ca", "2a", 0, 0.1529, 0], ["Mg", "4b", 0.2442, 0.3312, 0.4818], ["Cr", "2a", 0, 0.8096, 0.4691], ["N", "2a", 0, 0.1183, 0.5249], ["N", "2a", 0, 0.7686, 0.1426], ["N", "4b", 0.202, 0.6775, 0.5906]], "relaxed_in": "r²SCAN", "starting_structure": "a calculated one from the Alexandria database"}, "ground_state": {"method": "r²SCAN", "program": "dft", "energy_above_hull_meV_per_atom": 24, "magnetic_order": "none"}, "notes_on_the_results": {"notes": ["The k-mesh may be coarse for the vibrations. It wasn't refined further, since a small error in their forces would change the static permittivity by under 4%.", "Of the 6.14 that the ions add to the mean permittivity, 1.04 comes from the vibration at 324 cm⁻¹ (kinetic energy 28% Cr, 27% N, 23% Mg and 21% Ca), 0.72 from that at 339 cm⁻¹ (47% Mg, 23% N and 20% Ca) and 0.69 from that at 754 cm⁻¹ (69% N and 31% Cr). The lowest vibration that adds 0.1 or more is at 204 cm⁻¹ (43% Ca, 29% Cr and 22% N), and adds 0.45. The polar vibrations' mean frequency, weighted by what each adds and taken over inverse squares, is 338 cm⁻¹.", "The lowest optical vibration's kinetic energy is 52% Ca, 31% N and 15% Cr, and the highest one's 95% N."]}, "run_times": {"this_property": ["r²SCAN DFPT Γ-point phonons, permittivity and Born charges with their ground state (16 atoms, 72 k-points, further k-points of its own for the field's response): 62 s on 16 vCPUs (Intel Xeon)."]}}